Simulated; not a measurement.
{"formula": "Mg2InUS6", "space_group": "R3", "property": "effective masses", "method": {"name": "r²SCAN without spin–orbit coupling or phonons, as the bare bands' conductivity masses, averaged over each edge's carriers at 300 K", "program": "The DFT code and BoltzTraP2 26.3.1", "known_error": "We have no test on magnets or on bands as narrow as its holes', whose masses depend strongly on the functional, and whose real carriers often hop as small polarons."}, "notes": ["A carrier's mass is the harmonic mean over directions.", "The distance to the next band is the least at one k-point, among the states within 0.1 eV of the edge.", "A density-of-states mass is that of one band with both spins which would hold as many carriers.", "The moments are held in their order, which a real crystal may have lost at 300 K. Another order, even of nearly the same energy, can halve or double a heavy mass.", "Values are capped at 50 mₑ. A heavier mass is only rough, and the interpolation's noise can make it far too light.", "In reality an actinide's 5f bands are much changed by spin–orbit coupling and by correlation, which are left out, so the figures for any edge that is made of them are only a rough guide.", "Coordinates of k are in the reciprocal axes of the conventional cell.", "The remaining notes are on the crystal's structure and ground state.", "A partly filled 5f shell has several states in r²SCAN, and a calculation can end in one that is up to 0.1 eV per atom above the lowest, with another gap and another ranking of the magnetic orders.", "The ground state's moments on uranium are the spins alone, without the orbital moments that spin–orbit coupling brings. The real moments on uranium, and their order, may be quite different, or they may vanish.", "r²SCAN puts the filled 5f levels of uranium too high and the empty ones too low, so the real gap may be much wider than r²SCAN's.", "With spin–orbit coupling a gap in r²SCAN is usually too narrow, so it needn't be nearer the real one than the gap without.", "r²SCAN can choose the wrong magnetic order, or give one to a crystal that really has none."], "caution": "Some of these results are doubtful; see the notes after them.", "structure": {"cell": {"a": 6.532, "c": 17.874}, "sites": [["Mg", "3a", 0, 0, 0], ["Mg", "3a", 0, 0, 0.495], ["In", "3a", 0, 0, 0.1952], ["U", "3a", 0, 0, 0.689], ["S", "9b", 0.0071, 0.694, 0.5945], ["S", "9b", 0.0234, 0.3575, 0.7626]], "relaxed_in": "r²SCAN", "starting_structure": "a calculated one from the Alexandria database"}, "values": {"electron_mass_mₑ": 1.6, "electron_masses_by_direction_mₑ": {"in the ab plane": 1.9, "along c": 1.2}, "electron_density_of_states_mass_mₑ": 0.94, "effective_density_of_conduction_states_at_300_K_per_cm3": 2.3e+19, "conduction_bottom_at": "zone-boundary point k = (0, 0, 1.5)", "distance_to_the_next_conduction_band_of_its_spin_eV": 0.42, "distance_to_the_conduction_bottom_of_the_other_spin_eV": 0.4, "hole_mass_mₑ": "over 50", "hole_masses_by_direction_mₑ": {"in the ab plane": "over 50", "along c": "over 50"}, "hole_density_of_states_mass_mₑ": 28, "effective_density_of_valence_states_at_300_K_per_cm3": 3.7e+21, "valence_top_at": "near k = (0.67, −0.37, 0.27)", "distance_to_the_next_valence_band_of_its_spin_eV": 0.43, "distance_to_the_valence_top_of_the_other_spin_eV": 0.4}, "ground_state": {"method": "r²SCAN", "program": "dft", "energy_above_hull_meV_per_atom": 66, "magnetic_order": "ferromagnetic", "kind_of_order_is_decided_in_this_method": false}, "notes_on_the_results": {"notes": ["Holes, whose edge lies at a point near k = (0.67, −0.37, 0.27): 990 mₑ in the ab plane and 6700 along c, with a harmonic mean of 1400. Their density-of-states mass, that of one band with both spins which would hold as many carriers as all their valleys do, is 28.0 mₑ. At the edge's own wavevector, the next band of its spin lies 0.50 eV lower. Among the states within 0.1 eV of the edge, that vertical distance falls to about 0.43 eV. The other spin's edge lies about 0.40 eV lower.", "HSE06 puts the valence top near k = (0.2, 0, 0.5), so the holes' masses may differ from these.", "The gap of these bands, 1.10 eV, is well under HSE06's, 2.22, so their edges may be other states than the real ones, or have other shapes.", "The remaining notes are on the crystal's structure and ground state.", "The magnetic order is undecided, since the lowest states are too close to rank with confidence.", "The gap depends on the order: in r²SCAN and on the same k-points, another state, with opposed spins and no net moment, has a gap that is 0.18 eV wider."]}, "run_times": {"this_property": ["r²SCAN single point with band energies, 6 runs (10 atoms, 6×6×6 k-mesh, spin-polarised): from 9 s (bands at 1 k-point) to 67 s (bands at 320 k-points) on 16 vCPUs, summing to 3.2 min.", "BoltzTraP2, band interpolation and Boltzmann transport (10 atoms, 7 bands, 351 irreducible k-points): 6 s on 4 vCPUs (Intel Xeon).", "Together these used 51 vCPU-minutes."]}}